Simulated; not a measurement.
{"formula": "Ba4SrIn2", "space_group": "R-3m", "property": "magnetic ground state among collinear orders", "method": {"name": "r²SCAN", "program": "dft", "known_error": "On metals with no moment on V to Ni or in an f shell in our tests, it told rightly whether a magnet has a net moment or is an antiferromagnet in 4 of 7, gave moments to 7 of 18 that have no magnetic order, and made weak magnets' moments several times too large. Its competing phases and elements may have used any of our builds. Put on one zero, their energies agreed within 0.13 meV per atom in nine of ten, but about one magnetic run in fifty ended in another state."}, "notes": ["The moments are spins alone, and a site's is that within a sphere whose radius is about 0.4 of its atom's shortest bond.", "A label such as Ba1 counts that element's sites, in the structure's order.", "The polarisation is averaged over about 0.1 eV."], "caution": "Some of these results are doubtful; see the notes after them.", "structure": {"cell": {"a": 6.079, "c": 29.639}, "sites": [["Ba", "6c", 0, 0, 0.1351], ["Ba", "6c", 0, 0, 0.3937], ["Sr", "3a", 0, 0, 0], ["In", "6c", 0, 0, 0.2627]], "relaxed_in": "r²SCAN", "starting_structure": "a calculated one from the Alexandria database"}, "values": {"magnetic_order": "ferromagnetic", "kind_of_order_is_decided_in_this_method": false, "net_moment_μB_per_formula_unit": 0.6, "magnetisation_T": 0.022, "site_moments_μB": {"Ba1": 0.06, "Sr": 0.05, "In": -0.05}, "spin_polarisation_at_fermi_level_percent": 21, "list_of_orders": [{"order": "parallel spins", "energy_meV_per_magnetic_atom": 0}, {"order": "no moments", "energy_meV_per_magnetic_atom": 18.9}]}, "ground_state": {"method": "r²SCAN", "program": "dft", "energy_above_hull_meV_per_atom": 44}, "notes_on_the_results": {"notes": ["By their coarse meshes of k-points, the list's energies can be several meV off.", "The magnetic order is undecided, since a rougher run with opposed spins, which are slight within the atomic spheres, ended near or below parallel spins and wasn't followed up. The values are for the lowest of the other states. DFT often gives a metal weak moments that the real one lacks, so this one's may not be real.", "No state is clearly lower than this one, of those found from seven collinear starts. The list's distances and energies, per magnetic atom, are from rougher runs with fewer k-points, on the structure relaxed from parallel spins. With the two compared states relaxed and with the full k-points, the best other state lies 19.0 meV per magnetic atom higher. One rougher run, whose opposed spins are slight within the atomic spheres, ended 0.4 meV per magnetic atom below parallel spins, and isn't counted among the other states. So parallel spins may lead by less or not at all. The atoms that count as magnetic here are half of the Ba, all of the Sr and all of the In."]}}